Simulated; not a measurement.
{"formula": "V5W4Cr", "space_group": "P4/mmm", "property": "magnetic moments under pressure", "method": {"name": "r²SCAN, from cells of slightly less and more volume with the shape and atoms relaxed, at 0 K", "program": "dft", "known_error": "In our tests of r²SCAN on three strongly magnetic metals, the net moment's fall with pressure was within 12% of the measured one in two of them, but three times too small in YFe₂, and in 29 crystals whose d ln m/d ln V was 1 or more, another meta-GGA found no magnetic order in half, and typically differed by a factor of two in the rest."}, "notes": ["The values leave out spin–orbit coupling.", "The remaining notes are on the crystal's structure and ground state.", "r²SCAN puts the magnetic metals Cr, Fe and Co too low in energy beside many of their compounds, so one that has been made can seem unstable, most of all where that element is among its competing phases.", "r²SCAN can give a metal moments that are too large, or that the real one lacks, and can choose the wrong order."], "caution": "Some of these results are doubtful; see the notes after them.", "structure": {"cell": {"a": 3.043, "c": 15.232}, "sites": [["V", "1a", 0, 0, 0], ["V", "2g", 0, 0, 0.2028], ["V", "2g", 0, 0, 0.4054], ["W", "2h", 0.5, 0.5, 0.1014], ["W", "2h", 0.5, 0.5, 0.3039], ["Cr", "1d", 0.5, 0.5, 0.5]], "relaxed_in": "r²SCAN", "starting_structure": "a calculated one from the Alexandria database"}, "values": {"log_moment_slope_with_log_volume": 7.38, "hydrostatic_bulk_modulus_GPa": 222}, "ground_state": {"method": "r²SCAN", "program": "dft", "energy_above_hull_meV_per_atom": 25, "magnetic_order": "ferrimagnetic", "kind_of_order_is_decided_in_this_method": false}, "notes_on_the_results": {"notes": ["With 2% less and more volume (steps of 0.02 in ln V), and the shape and atoms relaxed, in the same magnetic order, the pressure changes by +4.65 and −4.22 GPa, which is a bulk modulus of 222 GPa. Each 1% of volume changes a by 0.33% and c by 0.34%.", "The integral of the spin density's size, which is 0.38 μB per atom, changes by −14.90% when squeezed and by +14.63% when stretched, so d ln m/d ln V is 7.38. The net moment changes by −0.031 and +0.022 μB per formula unit.", "Its elastic constants didn't settle whether the structure is mechanically stable, and these results are for it with its symmetry kept.", "The remaining notes are on the crystal's structure and ground state.", "The magnetic order is undecided, since the lowest states are too close to rank with confidence."]}, "run_times": {"this_property": ["r²SCAN relaxation in a fixed cell, 5 runs (10 atoms, 676 k-points, spin-polarised): from 28 s to 50 s (both of those: 3 steps) on 16 vCPUs (AMD EPYC), summing to 3.1 min."]}}